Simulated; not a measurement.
{"formula": "LaRh", "space_group": "Cmcm", "property": "relaxed structure and ground state", "method": {"name": "AM05", "program": "VASP 6.6.1", "in_general": "The crystal is relaxed with density functional theory in VASP, a plane-wave PAW code, using AM05, a GGA functional, with spin. DFT starts from a learned potential's guess (PET-MAD or PET-OMat) where that lies near the starting structure, and from the starting structure too where the guess goes far. A few collinear magnetic orders are tried wherever a moment survives, and the relaxation keeps the starting symmetry unless such an order lowers it. All this is at 0 K, for perfectly ordered crystals, without zero-point energy, spin–orbit coupling, a Hubbard U or long-range dispersion forces. VASP gives the energies, forces and stresses, and our own optimiser moves the atoms and the cell, with the stress corrected for the finite cutoff."}, "values": {"volume_Å3_per_atom": 22.61, "density_g_per_cm3": 8.88, "formation_energy_eV_per_atom": -0.633, "band_gap_eV": 0.0, "magnetic_order": "none"}, "structure": {"cell": {"a": 3.921, "b": 11.225, "c": 4.11}, "sites": [["La", "4c", 0, 0.1387, 0.25], ["Rh", "4c", 0, 0.4116, 0.25]], "relaxed_in": "AM05", "starting_structure": "a calculated one from the Materials Project", "before_relaxation": {"space_group": "Cmcm", "cell": {"a": 3.965, "b": 11.485, "c": 4.148}, "sites": [["La", "4c", 0, 0.1386, 0.25], ["Rh", "4c", 0, 0.4116, 0.25]]}}, "notes_on_the_results": {"notes": ["Relaxed LaRh: space group Cmcm, 4 atoms in the primitive cell, 22.61 Å³ per atom, 8.88 g/cm³", "Neighbours: La has 7 Rh (4 at 2.90, 1 at 3.06 and 2 at 3.22 Å) and 8 La (2 at 3.73, 4 at 3.78 and 2 at 3.92 Å). Rh has 2 Rh at 2.86 Å and 7 La (4 at 2.90, 1 at 3.06 and 2 at 3.22 Å).", "Formation energy: −0.633 eV per atom, from double hcp La (space group P6_3/mmc) and fcc Rh (space group Fm-3m).", "Magnetism: no moments. No lower state came from starting with parallel spins.", "Band gap (AM05): none, so it is a metal. The density of states at the Fermi level, averaged over about 0.1 eV, is 0.44 per eV per atom."]}, "run_times": {"this_calculation": ["VASP, AM05 single point, 3 runs (4 atoms, light settings): from 27 s (270 k-points) to 52 s (270 k-points, spin-polarised) on 16 vCPUs, summing to 1.8 min.", "The learned potential PET-OMat, finite-difference Hessian to precondition DFT's relaxation, 2 runs (4 atoms): 9 to 11 s each on 4 vCPUs (Intel Xeon).", "VASP, AM05 relaxation, 2 runs (4 atoms): 86 s (200 k-points, 5 steps) and 4.3 min (1,200 k-points, 4 steps) on 16 vCPUs.", "VASP, AM05 single point with band energies (4 atoms, 480 k-points, bands at 238 k-points): 98 s on 16 vCPUs (AMD EPYC).", "Together these used 2.5 vCPU-hours."]}}